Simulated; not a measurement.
{"formula": "In3Te", "space_group": "I4/mmm", "property": "relaxed structure and formation energy", "method": {"name": "r²SCAN+rVV10", "program": "dft"}, "notes": ["A learned potential took the relaxation's first steps, and DFT finished it. No distortion of lower symmetry was looked for, except any that an order of spins or orbitals brings, so the crystal may be unstable against one.", "The values with spin–orbit coupling rest on a further run, with no atom moved. All the others leave it out.", "The hull is built from a list of measured and predicted phases of these elements, in the same method. Most of those were relaxed by a learned potential and then loosely by DFT, which in a few left the potential's cell as it was.", "The states at the Fermi level are averaged over about 0.1 eV.", "A label such as In1 counts that element's sites, in the structure's order.", "The formation energy is relative to fcc In and trigonal Te.", "Our list of phases has no other structure of this formula, so none was compared."], "values": {"formation_energy_eV_per_atom": -0.082, "energy_above_hull_meV_per_atom": 137, "cohesive_energy_eV_per_atom": 2.69, "band_gap_eV": 0.0, "states_at_fermi_level_per_eV_per_atom": 0.32, "unenhanced_sommerfeld_coefficient_mJ_per_K2_per_mol_of_atoms": 0.74, "density_g_per_cm3": 6.87, "volume_Å3_per_atom": 28.51, "magnetic_order": "none", "formation_energy_with_spin_orbit_eV_per_atom": -0.078, "band_gap_with_spin_orbit_eV": 0.0, "states_at_fermi_level_with_spin_orbit_per_eV_per_atom": 0.32, "dimensions_of_bonding": 3, "is_polar": false, "nearest_neighbours_Å": {"In–In": 3.28, "In–Te": 3.29}, "neighbours": {"In1": "8 In (4 at 3.28 and 4 at 3.63 Å) and 4 Te at 3.44 Å", "In2": "8 In (4 at 3.28 and 4 at 3.41 Å) and 4 Te at 3.60 Å", "In3": "4 Te at 3.29 Å and 8 In (4 at 3.41 and 4 at 3.63 Å)", "Te": "12 In (4 at 3.29, 4 at 3.44 and 4 at 3.60 Å) [TeIn₁₂ cuboctahedron]"}, "lowest_mixture_of_other_formulas": [{"formula": "In4Te3", "space_group": "Pnnm", "share_of_atoms": 0.583, "formation_energy_eV_per_atom": -0.377, "structure_is_from": "the Materials Project"}, {"formula": "In", "share_of_atoms": 0.417}], "energy_above_that_mixture_meV_per_atom": 137}, "structure": {"cell": {"a": 4.645, "c": 21.137}, "sites": [["In", "4c", 0, 0.5, 0], ["In", "4d", 0, 0.5, 0.25], ["In", "4e", 0, 0, 0.1318], ["Te", "4e", 0, 0, 0.3802]], "relaxed_in": "r²SCAN+rVV10", "before_relaxation": {"source": "a calculated one from the Alexandria database", "space_group": "I4/mmm", "cell": {"a": 4.756, "c": 20.963}, "sites": [["In", "4c", 0, 0.5, 0], ["In", "4d", 0, 0.5, 0.25], ["In", "4e", 0, 0, 0.1278], ["Te", "4e", 0, 0, 0.3798]]}}, "notes_on_the_results": {"notes": ["Through their 4 Te, In1 and In3 each share edges with 12 In, and corners with 20 In (In–Te–In 113 to 178°). Through its 4 Te, In2 shares edges with 10 In, and corners with 24 In (In–Te–In 80 to 178°).", "No moments survive from a start with parallel spins."], "on_the_method": {"known_error": "On compounds with a large volume per atom in our tests, it missed measured formation enthalpies by 0.06 eV per atom and volumes by 1.7% on average. Its competing phases and elements may have used any of our builds. Put on one zero, their energies agreed within 0.13 meV per atom in nine of ten, but about one magnetic run in fifty ended in another state."}}, "run_times": {"relaxation_and_ground_state": ["The learned potential PET-MAD, first guess at the structure, which DFT may not use (8 atoms): 14 s on 4 vCPUs (Intel Xeon).", "r²SCAN+rVV10 single point, 3 runs (8 atoms): from 9 s (144 k-points, light settings) to 17 s (75 k-points, spin-polarised) on 4 vCPUs (Intel Xeon), summing to 41 s.", "r²SCAN+rVV10 relaxation, 2 runs (8 atoms): 12 s (243 k-points, 5 steps) and 13 s (512 k-points, 6 steps) on 16 vCPUs.", "r²SCAN+rVV10 single point with band energies (8 atoms, 243 k-points, bands at 127 k-points): 6 s on 16 vCPUs (AMD EPYC).", "r²SCAN+rVV10 single point with density of states (8 atoms, 147 k-points, 1,176-point k-mesh for the density of states): 12 s on 16 vCPUs (Intel Xeon).", "r²SCAN+rVV10+SOC single point with density of states (8 atoms, 147 k-points, 1,176-point k-mesh for the density of states): 26 s on 16 vCPUs (Intel Xeon).", "Together these used 22 vCPU-minutes."]}}